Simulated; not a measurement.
{"formula": "CrSn2", "space_group": "Fddd", "property": "Mössbauer parameters", "of": {"nucleus": "119Sn"}, "method": {"name": "r²SCAN", "program": "dft", "known_error": "In our tests its isomer shifts missed 27 measured ones by 0.12 mm/s on average, and its splittings were typically a quarter off, and too large for tin(II)."}, "notes": ["The parameters are for atoms at rest. The splitting has the sign of eQVzz, for the excited nucleus's tabulated quadrupole moment Q of −132 mb (Stone, IAEA, INDC(NDS)-0833, 2021). A site's number counts its element's sites in the structure's order.", "The hyperfine field rests on the calculated magnetic order, leaves out its orbital and dipolar parts, and isn't given as a value. At Sb in Pd₂MnSb it was 15% too large (Phys. Rev. C 13, OSTI 7362589).", "The isomer shift is against CaSnO₃ or SnO₂, from the density at the nucleus by a straight line that is fitted to measured shifts. How well it ranks similar crystals hasn't been tested.", "Spin–orbit coupling is left out, which can move the gradients at and beside Sn. In our tests it moved some heavy elements' by next to nothing, and Bi's in Bi₂Se₃ by over half.", "The gradients are those of the magnetic state, whose order, uneven filling of the orbitals or slight distortion can give a site a gradient or an asymmetry that the structure's symmetry forbids.", "The remaining notes are on the crystal's structure and ground state.", "A real form can lie above another if it is made at high pressure or temperature. DFT can also misrank two forms, as r²SCAN puts rutile above anatase, and hcp Co above bcc.", "r²SCAN puts the magnetic metals Cr, Fe and Co too low in energy beside many of their compounds, so one that has been made can seem unstable, most of all where that element is among its competing phases. r²SCAN puts grey tin, the reference for Sn, about 0.1 eV per atom too far below white tin, the metal (against the real difference in Mehl et al., arXiv:2010.07168). So a metal's formation energy can be about 0.1 eV too high for each Sn atom, as our fit to measured intermetallics also finds, with a wide scatter. That changes its energy above the hull only where elemental Sn is a competing phase.", "r²SCAN can give a metal moments that are too large, or that the real one lacks, and can choose the wrong order.", "r²SCAN's large moments on Cr made several metals' volumes over 5% too large in our tests."], "caution": "The crystal's structure or ground state is in some doubt; see the notes after the results.", "structure": {"origin_choice": 2, "cell": {"a": 5.62, "b": 9.803, "c": 18.782}, "sites": [["Cr", "16g", 0.125, 0.125, 0.2527], ["Sn", "16f", 0.125, 0.2907, 0.125], ["Sn", "16g", 0.125, 0.125, 0.5418]], "relaxed_in": "r²SCAN", "starting_structure": "a measured one from the Crystallography Open Database"}, "values": {"sites": {"Sn1": {"isomer_shift_mm_per_s": 2.35, "quadrupole_splitting_mm_per_s": 1.66, "Vzz_1e21_V_per_m2": -19.3, "asymmetry": 0.49, "Vzz_axis": "at 16° to its shortest bond (to Cr)", "contact_hyperfine_field_T": null}, "Sn2": {"isomer_shift_mm_per_s": 2.37, "quadrupole_splitting_mm_per_s": 1.18, "Vzz_1e21_V_per_m2": -13.9, "asymmetry": 0.37, "Vzz_axis": "at 41° to its shortest bond (to Cr)", "contact_hyperfine_field_T": null}}, "mean_isomer_shift_mm_per_s": 2.36}, "ground_state": {"method": "r²SCAN", "program": "dft", "energy_above_hull_meV_per_atom": 119, "magnetic_order": "antiferromagnetic"}, "notes_on_the_results": {"notes": ["At Sn1 the calculation gives a contact hyperfine field of size 10.8 T.", "At Sn2 the calculation gives a contact hyperfine field of size 11.7 T.", "By Löwdin's projections, Sn1's valence shell holds 1.55 s and 2.59 p electrons, of which the p orbital along the axis of Vzz holds 1.03 electrons, and the two across it 0.78 each on average; Sn2's valence shell holds 1.56 s and 2.59 p electrons, of which the p orbital along the axis of Vzz holds 0.99 electrons, and the two across it 0.80 each on average. These counts move charge from anions to cations, so they compare only between sites with like neighbours, and to about 0.03 electron. They can explain a change of tens of percent in a gradient, but no smaller one. In a few test crystals an s electron was worth about +3.6 mm/s of shift, and a p electron −0.4.", "The remaining notes are on the crystal's structure and ground state.", "Its volume ends 10% larger than in the measured structure from which it began, which is beyond the usual error.", "Another structure of this formula, one built by analogy in space group I4/mcm, lies 41 meV per atom below the crystal.", "In its magnetic order, a distortion strains the crystal by up to 0.9% and shifts atoms by up to 0.09 Å, which is averaged out in the structure that is given."]}, "run_times": {"this_property": ["r²SCAN single point with electric field gradients, 2 runs (24 atoms, spin-polarised): 1.7 min (180 k-points) and 3.1 min (360 k-points) on 16 vCPUs (AMD EPYC).", "r²SCAN single point (24 atoms, 180 k-points, spin-polarised): 2.3 min on 16 vCPUs (AMD EPYC).", "Together these used 1.9 vCPU-hours."]}}